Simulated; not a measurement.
{"formula": "Mn2Ni9As", "space_group": "P4/mmm", "property": "magnetic moments under pressure", "method": {"name": "r²SCAN, from cells of slightly less and more volume with the shape and atoms relaxed, at 0 K", "program": "dft", "known_error": "In our tests of r²SCAN on three strongly magnetic metals, the net moment's fall with pressure was within 12% of the measured one in two of them, but three times too small in YFe₂, and in 29 crystals whose d ln m/d ln V was 1 or more, another meta-GGA found no magnetic order in half, and typically differed by a factor of two in the rest."}, "notes": ["The remaining notes are on the crystal's structure and ground state.", "r²SCAN can give a metal moments that are too large, or that the real one lacks, and can choose the wrong order."], "values": {"log_moment_slope_with_log_volume": 0.75, "hydrostatic_bulk_modulus_GPa": 189}, "structure": {"cell": {"a": 3.554, "c": 10.647}, "sites": [["Mn", "2g", 0, 0, 0.3354], ["Ni", "1c", 0.5, 0.5, 0], ["Ni", "2e", 0, 0.5, 0.5], ["Ni", "2h", 0.5, 0.5, 0.3322], ["Ni", "4i", 0, 0.5, 0.1666], ["As", "1a", 0, 0, 0]], "relaxed_in": "r²SCAN", "starting_structure": "a calculated one from the Alexandria database"}, "ground_state": {"method": "r²SCAN", "program": "dft", "energy_above_hull_meV_per_atom": 14, "magnetic_order": "ferromagnetic"}, "notes_on_the_results": {"notes": ["With 2% less and more volume (steps of 0.02 in ln V), and the shape and atoms relaxed, in the same magnetic order, the pressure changes by +3.98 and −3.57 GPa, which is a bulk modulus of 189 GPa. Each 1% of volume changes a by 0.32% and c by 0.35%.", "The integral of the spin density's size, which is 1.19 μB per atom, changes by −1.41% when squeezed and by +1.59% when stretched, so d ln m/d ln V is 0.75. The net moment changes by −0.150 and +0.178 μB per formula unit."]}, "run_times": {"this_property": ["r²SCAN relaxation in a fixed cell, 7 runs (12 atoms, 726 k-points, spin-polarised): from 12 s (1 step) to 56 s (3 steps) on 16 vCPUs, summing to 4.5 min."]}}